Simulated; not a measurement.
{"formula": "Ir2ZnIn2", "space_group": "C2/c", "property": "orbital make-up of the electronic states", "method": {"name": "r²SCAN, with Löwdin's projections of the states", "program": "our DFT code", "known_error": "In our tests on 61 crystals, our DFT code and VASP agreed within 0.05 eV on a centre and 1 point on a share nine times in ten, but another choice of orbitals often changes a share by 10 to 60% of itself, and typically moves a centre by 0.1 eV, or by 0.3 for an early metal's d and 0.7 for a metal's p."}, "notes": ["Our DFT code projects the states on free atoms' orbitals, made orthogonal by Löwdin's method, and our own script averages over energy, so counts and shares are approximate.", "A shell's centre is the mean energy of the middle 80% of its filled states, over all its element's atoms, and its marks are the means around their 10% and 90% points. Its count includes its share of the bonds, so a formally empty shell has one too.", "In our tests against measurement (in arXiv:1505.05245 and arXiv:2007.11150), r²SCAN put the d states of Zn and Cd 1.6 to 3.2 eV too high.", "Energies are from the Fermi level, and states are counted down to −12 eV, or −17 for Zn 3d, In 5s and In 5p. A shell may have gaps between its marks, so its centre is a mean and needn't be a level. Weight in a distant band can pull a mark far out, and the centre too.", "Densities of states are of both spins, and are converged to about 5%, except beside narrow peaks and in dips. Those at the Fermi level are averaged over about 0.1 eV, so beside a steep edge they take in its tail.", "The rest of the states lies in shells that aren't named, such as most elements' outer s, or in no orbital, as between the atoms. Most metals' empty p shells aren't projected on, so their neighbours' counts and shares take in part of that weight.", "These states are calculated without spin–orbit coupling, which would split In 5p and Ir 5d."], "caution": "The crystal's structure or ground state is in some doubt; see the notes after the results.", "values": {"filled_shells": {"Ir 5d": {"electrons_per_atom": 8.2, "centre_eV": -2.47, "lower_mark_eV": -4.8, "upper_mark_eV": -0.7}, "Zn 3d": {"electrons_per_atom": 9.9, "centre_eV": -7.23, "lower_mark_eV": -7.5, "upper_mark_eV": -6.4}, "In 5s": {"electrons_per_atom": 1.2, "centre_eV": -5.99, "lower_mark_eV": -8.7, "upper_mark_eV": -2.2}, "In 5p": {"electrons_per_atom": 2.1, "centre_eV": -3.89, "lower_mark_eV": -7.7, "upper_mark_eV": -1.0}}, "states_at_the_fermi_level_per_eV_per_atom": 0.38, "mean_states_per_eV_per_atom_in_ranges_from_the_fermi_level": {"−1.5 to 0 eV": 0.7, "−0.3 to 0 eV": 0.53, "0 to 0.3 eV": 0.3, "0 to 1.5 eV": 0.34}, "shares_at_the_fermi_level_percent": {"Ir 5d": 58, "In 5p": 25, "In 5s": 5, "Zn 3d": 1, "the rest": 10}, "states_at_the_fermi_level_per_eV_per_atom_of_its_element": {"Ir 5d": 0.55, "Zn 3d": 0.018, "In 5s": 0.051, "In 5p": 0.24}}, "structure": {"cell": {"a": 9.862, "b": 5.17, "c": 7.384, "beta": 107.43}, "sites": [["Ir", "8f", 0.1312, 0.1554, 0.0118], ["Zn", "4e", 0, 0.1555, 0.25], ["In", "8f", 0.1466, 0.346, 0.65]], "relaxed_in": "r²SCAN", "starting_structure": "a calculated one from the Alexandria database"}, "ground_state": {"method": "r²SCAN", "program": "our DFT code", "energy_above_hull_meV_per_atom": 104, "magnetic_order": "none"}, "notes_on_the_results": {"notes": ["Within 1.5 eV of the Fermi level the density of states, per eV and atom and averaged over about 0.1 eV, is highest (1.15) at the lower end of that range. Within 1.5 eV of the Fermi level it is lowest (0.26) at +0.35 eV.", "The remaining notes are on the crystal's structure and ground state.", "The crystal lies 104 meV per atom above another structure of this formula, one from Alexandria in space group Immm."]}, "run_times": {"this_property": ["Our DFT code, r²SCAN single point with density of states (10 atoms, 320 k-points, 2,250-point k-mesh for the density of states): 65 s on 16 vCPUs (Intel Xeon)."]}}